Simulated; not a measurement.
{"series": "Loss of OEt from Zr(OEt)Z3 as a radical, in the gas", "what_changes": "the ligand Z, which stays", "about": "These values are gathered from the members' own records, and the series may have further members that aren't given here. A pair of members is compared in the methods that have both. The methods disagree on it if two put it in opposite orders, each by more than any stated margin, and it's otherwise too close to tell if one is within that margin. Signs are counted likewise. A percentage is null where the mean size is within the margin. Agreement between methods doesn't show that they're right.", "quantities": [{"quantity": "the reaction's enthalpy at 298 K, in kJ/mol", "methods_and_checks": ["Single points, in Gaussian bases, on PBE0-D3(BJ) structures, with shared vibrational and spin–orbit terms. CCSD(T) is in a triple-zeta basis, with MP2's correction to quadruple zeta. A member may never have been made. The check that follows covers only the members that are marked as within it. On 30 measured transition metals' bond enthalpies (nearly all to F, Cl or methyl, and none of them to Zr or Hf), ωB97M-V is off by a mean of 18 kJ/mol (4.8%), and passes the marks that were set beforehand."], "members": [{"member": "ZrCl3(OEt) (Z = Cl)", "ωB97M-V": 480.6, "PBE0-D3(BJ)": 468.9, "r²SCAN-D4": 468.6, "ωB97M(2)": 491.1, "CCSD(T)": 495.2}, {"member": "Zr(NMe2)3(OEt) (Z = NMe2, dimethylamido)", "ωB97M-V": 481.6, "PBE0-D3(BJ)": 458.8, "r²SCAN-D4": 454.6, "ωB97M(2)": 485.3, "CCSD(T)": 488.0}, {"member": "Zr(OMe)3(OEt) (Z = OMe, methoxo)", "ωB97M-V": 465.4, "PBE0-D3(BJ)": 447.7, "r²SCAN-D4": 443.1, "ωB97M(2)": 469.1, "CCSD(T)": 475.1}, {"member": "Zr(OEt)4 (Z = OEt, ethoxo)", "ωB97M-V": 467.3, "PBE0-D3(BJ)": 449.9, "r²SCAN-D4": 444.4, "ωB97M(2)": 470.6, "CCSD(T)": 477.2}], "agreement": {"margin": 4.0, "all methods": {"on_each_member's_sign": {"agree": 4, "disagree": 0}, "on_each_pair's_order": {"agree": 4, "disagree": 0, "too_close_to_tell": 2}}, "PBE0-D3(BJ) against ωB97M-V": {"on_each_member's_sign": {"agree": 4, "disagree": 0}, "on_each_pair's_order": {"agree": 4, "disagree": 0, "too_close_to_tell": 2}, "mean_difference": -17.4, "mean_absolute_difference_as_percent_of_the_mean_size": 3.7, "mean_absolute_difference_in_changes_between_members_as_percent_of_their_mean_size": 54.3}, "r²SCAN-D4 against ωB97M-V": {"on_each_member's_sign": {"agree": 4, "disagree": 0}, "on_each_pair's_order": {"agree": 4, "disagree": 0, "too_close_to_tell": 2}, "mean_difference": -21.0, "mean_absolute_difference_as_percent_of_the_mean_size": 4.4, "mean_absolute_difference_in_changes_between_members_as_percent_of_their_mean_size": 73.7}, "ωB97M(2) against ωB97M-V": {"on_each_member's_sign": {"agree": 4, "disagree": 0}, "on_each_pair's_order": {"agree": 4, "disagree": 0, "too_close_to_tell": 2}, "mean_difference": 5.3, "mean_absolute_difference_as_percent_of_the_mean_size": 1.1, "mean_absolute_difference_in_changes_between_members_as_percent_of_their_mean_size": 34.9}, "CCSD(T) against ωB97M-V": {"on_each_member's_sign": {"agree": 4, "disagree": 0}, "on_each_pair's_order": {"agree": 4, "disagree": 0, "too_close_to_tell": 2}, "mean_difference": 10.1, "mean_absolute_difference_as_percent_of_the_mean_size": 2.1, "mean_absolute_difference_in_changes_between_members_as_percent_of_their_mean_size": 40.1}}}, {"quantity": "the length of the bond that breaks, in Å", "methods_and_checks": ["Relaxed in PBE0-D3(BJ), in the DFT code. On 33 measured gas-phase bond lengths, PBE0-D3(BJ) is off by a mean of 0.009 Å (0.5%), and passes the marks that were set beforehand."], "members": [{"member": "ZrCl3(OEt) (Z = Cl)", "PBE0-D3(BJ)": 1.861}, {"member": "Zr(NMe2)3(OEt) (Z = NMe2, dimethylamido)", "PBE0-D3(BJ)": 1.946}, {"member": "Zr(OMe)3(OEt) (Z = OMe, methoxo)", "PBE0-D3(BJ)": 1.925}, {"member": "Zr(OEt)4 (Z = OEt, ethoxo)", "PBE0-D3(BJ)": 1.927}]}]}